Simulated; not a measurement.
{"formula": "AgPdPt2O6", "space_group": "Cmmm", "property": "magnetic ground state among collinear orders", "method": {"name": "r²SCAN", "program": "dft", "known_error": "On oxides and halides that come out as metals without a U in our tests, it told rightly whether a magnet has a net moment or is an antiferromagnet in 25 of 44, and gave moments to 32 of 38 that have no magnetic order. Its competing phases and elements may have used any of our builds. Put on one zero, their energies agreed within 0.13 meV per atom in nine of ten, but about one magnetic run in fifty ended in another state."}, "notes": ["The moments are spins alone, and a site's is that within a sphere whose radius is about 0.4 of its atom's shortest bond.", "A label such as O1 counts that element's sites, in the structure's order.", "The values with spin–orbit coupling rest on a further run, with no atom moved and the spins started along c. All the others leave it out.", "Without a U, r²SCAN can turn an insulating oxide or halide with moments into a metal.", "r²SCAN can give a metal moments that are too large, or that the real one lacks, and can choose the wrong order."], "caution": "Some of these results are doubtful; see the notes after them.", "values": {"magnetic_order": "ferromagnetic", "kind_of_order_is_decided_in_this_method": false, "net_moment_μB_per_formula_unit": 0.77, "magnetisation_T": 0.077, "site_moments_μB": {"Ag": 0.26, "Pd": 0.06, "Pt": 0.03, "O1": 0.17}, "spin_polarisation_at_fermi_level_percent": -30, "with_spin_orbit": {"sizes_of_spin_moments_μB": {"Ag": 0.25, "O": {"from": 0.0, "to": 0.16}}, "net_spin_moment_μB_per_formula_unit": 0.64}, "without_it_on_the_same_k_points": {"sizes_of_spin_moments_μB": {"Ag": 0.25, "O": {"from": 0.0, "to": 0.16}}, "net_spin_moment_μB_per_formula_unit": 0.65}, "list_of_orders": [{"order": "parallel spins", "energy_meV_per_magnetic_atom": 0}, {"order": "spins opposed in all of the Ag–Ag pairs at 3.12 Å and none at 6.30 Å", "energy_meV_per_magnetic_atom": 1.0}, {"order": "spins opposed in none of the Ag–Ag pairs at 3.12 Å and all at 6.30 Å", "energy_meV_per_magnetic_atom": 1.8}, {"order": "spins opposed in all of the Ag–Ag pairs at 3.12 Å and all at 6.30 Å", "energy_meV_per_magnetic_atom": 3.4}]}, "structure": {"cell": {"a": 7.227, "b": 10.328, "c": 3.122}, "sites": [["Ag", "2a", 0, 0, 0], ["Pd", "2b", 0.5, 0, 0], ["Pt", "4f", 0.25, 0.25, 0.5], ["O", "4j", 0, 0.1638, 0.5], ["O", "8p", 0.2022, 0.369, 0]], "relaxed_in": "r²SCAN", "starting_structure": "a calculated one from the Open Quantum Materials Database"}, "ground_state": {"method": "r²SCAN", "program": "dft", "energy_above_hull_meV_per_atom": 0}, "notes_on_the_results": {"notes": ["By their coarse meshes of k-points, the list's energies can be several meV off.", "The polarisation is averaged over about 0.1 eV, and is negative since it favours the minority spin.", "The magnetic order is undecided, since the lowest states are too close to rank with confidence. One of them has opposed spins and no net moment, and the values are for another.", "This is the lowest state found from 11 collinear starts. The list's distances and energies, per Ag, are from rougher runs with fewer k-points, on the structure relaxed from parallel spins. With the full k-points, and relaxed only where that promised a gain, the best other state lies 3.7 meV per Ag higher. The list leaves out further states, from +13.8 up."]}}